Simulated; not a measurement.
{"formula": "RbPSe6", "space_group": "Pca2_1", "property": "surface energy and band edges", "of": {"face": "(0 1 1)", "terminations": ["Se (out of RbSe), with half a plane of Se at 0.73 Å, 2 Se at 1.20 Å, Se (out of PSe2) at 1.38 Å, P at 1.60 Å, RbSe at 2.19 Å, Se at 2.67 Å, RbSe at 2.96 Å, Se at 3.55 Å and 2 Se at 3.70 Å beneath it as cut", "Se, with PSe (out of PSe2) at 2.02 Å, Se at 2.49 Å, half a plane of Se at 2.58 Å, Se at 2.77 Å, Se at 2.94 Å, Rb (out of RbSe) at 3.35 Å and Se at 3.65 Å beneath it as cut"]}, "method": {"name": "r²SCAN+rVV10 on a slab", "program": "dft"}, "notes": ["The cut isn't flat, but goes round some atoms.", "The cut breaks 10.2 Rb–Se (3.42 to 3.98 Å) bonds per nm², for the two new faces together.", "The slab's two sides differ, so its energy and stress are their means, and any pair of numbers is in the order of the terminations.", "The slab is bare and stoichiometric. A learned potential (PET-OMat) chose its cut.", "The remaining notes are on the crystal's structure and ground state.", "The gap in r²SCAN+rVV10 is typically 20 to 30% too narrow, by our tests."], "caution": "Some of these results are doubtful; see the notes after them.", "structure": {"cell": {"a": 11.792, "b": 6.852, "c": 11.414}, "sites": [["Rb", "4a", 0.1317, 0.185, 0], ["P", "4a", 0.1659, 0.7714, 0.3091], ["Se", "4a", 0.0833, 0.6735, 0.1348], ["Se", "4a", 0.1051, 0.2559, 0.6889], ["Se", "4a", 0.1246, 0.0749, 0.3384], ["Se", "4a", 0.1297, 0.9327, 0.6098], ["Se", "4a", 0.1354, 0.5629, 0.4477], ["Se", "4a", 0.1456, 0.7352, 0.7798]], "relaxed_in": "r²SCAN+rVV10", "starting_structure": "a measured one from the Crystallography Open Database", "slab": {"atoms": 96, "thickness_A": 17.6, "surface_cell": {"a": 11.79, "b": 13.31, "gamma": 90.0}}}, "values": {"mean_surface_energy_J_per_m2": null, "ionisation_energy_eV": null, "electron_affinity_eV": null}, "ground_state": {"method": "r²SCAN+rVV10", "program": "dft", "energy_above_hull_meV_per_atom": 0, "magnetic_order": "none"}, "notes_on_the_results": {"notes": ["As cut, the slab has an electric field inside, from a polar cut or from charge that passes between its sides, and it wasn't relaxed. Another termination of this face needn't have one. Such a field tilts a slab's levels, and makes its energy depend on its thickness. So its figures are unreliable, and none is given as a value."], "on_the_method": {"known_error": "None applies, since it gives no value."}}, "run_times": {"this_property": ["The learned potential PET-OMat, first guess at the structure, which DFT may not use (32 atoms): 11 s on 4 vCPUs (AMD EPYC).", "The learned potential PET-OMat, screening and relaxations of candidate slabs, 6 runs: from 84 s (at most 128 atoms, 1 face) to 11 min (at most 128 atoms, 13 faces) on 16 vCPUs, summing to 24 min.", "r²SCAN+rVV10 relaxation in a fixed cell, 4 runs (4 k-points, cell with vacuum): from 84 s (64 atoms, 11 steps) to 3.7 min (96 atoms, 7 steps) on 16 vCPUs, summing to 9.6 min.", "r²SCAN+rVV10 single point, 22 runs: from 12 s (32 atoms, 18 k-points) to 16 min (160 atoms, 20 k-points, cell with vacuum) on 16 vCPUs, summing to 62 min.", "r²SCAN+rVV10 single point (32 atoms, 16 k-points): 90 s on 4 vCPUs (Intel Xeon).", "r²SCAN+rVV10 single point with band energies, 2 runs (96 atoms, bands at 12 k-points, cell with vacuum): 3.0 min (9 k-points) and 3.8 min (4 k-points) on 16 vCPUs (AMD EPYC).", "r²SCAN+rVV10 single point with band energies, 2 runs (32 atoms, 12 k-points, bands at 1 k-point): 53 to 62 s each on 4 vCPUs (Intel Xeon).", "HSE06 single point with band energies (32 atoms, 8 k-points, bands at 4 k-points): 2.5 min on 32 vCPUs (Intel Xeon).", "HSE06 single point, 2 runs (64 atoms, 4 k-points, cell with vacuum): 8.0 to 13 min each on 16 vCPUs (Intel Xeon).", "Together these used 35 vCPU-hours.", "These runs were for 7 cuts of its faces together."]}}